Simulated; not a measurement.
{"material": "amorphous B₃₆N₂₇H₂₁Si₁₆ at 2.786 g/cm³", "nominal_atomic_percent": {"B": 36.0, "H": 21.0, "N": 27.0, "Si": 16.0}, "how_its_cells_were_made": "Learned potentials (NEPs) cooled 6 melts of about 118 atoms (starting temperature 3400 to 4000 K) at 7.3 to 8.8 K/ps, at the stated density. Of several coolings of each, the amorphous one of lowest energy was annealed by the learned potential PET-MAD. The amorphous ones were 6 from NEP89. VASP, in r²SCAN+rVV10 without spin, then relaxed each glass's atoms at 0 K. Springs hindered gas molecules from forming while it was hot. The density is an input. So fast a quench leaves far more dangling bonds than a real film has, and the composition may really crystallise or unmix.", "cells": 6, "density": {"method": "It's an input.", "g_per_cm3": 2.79}, "pressure": {"method": "The static pressure at that density, in r²SCAN+rVV10 by our DFT code.", "known_error": "It was within 1.5 GPa of VASP's in 19 films. It depends on the quench, and isn't a prediction of a deposited film's stress.", "caution": "Some of these results are doubtful; see the notes after them.", "gpa": 13.3, "notes_on_the_results": {"caution": ["At this density the quenched network is strongly compressed, so the values below aren't those of a film that is free of stress."]}}, "thermal_conductivity": {"method": "Calculated by the harmonic theory of Allen and Feldman, in r²SCAN+rVV10 without spin, by our plane-wave PAW DFT code. That relaxed each cell's atoms again at its volume, to 0.003 eV/Å, and found its force constants by perturbation theory, at 500 eV and the k-point (¼, ¼, ¼). They were interpolated to 4×4×4 wavevectors, with the long-ranged forces of the Born charges. Those forces are left out in cell 2, and the levels there are smeared by 0.05 eV. A mode's diffusivity sums its couplings to the others by the heat flux, and we gave that sum's delta function a Gaussian's standard deviation of 2 to 2.1 meV, which is four spacings of the lower half of the modes. The modes have Bose–Einstein statistics, and the structure is frozen at every temperature. Anharmonicity, the long free paths of sound waves, any electrons' heat and a film's interfaces are left out.", "known_error": "It failed its check, and can read far too low. For 17 films of silicon nitride, silicon and carbon at room temperature, it gave a median 0.7 of the measured value, and 0.4 to 1.0 for eight in ten. It told them apart no better than one constant does. Hydrogenated silicon came out at a third of the measured value, and a bulk diamond-like carbon at under a tenth. Three carbon films read 0.8 to 1.5 at room temperature, and 0.4 to 0.9 at 100 K.", "numerical_tests": "In tests on ten networks' cells, more k-points moved the value at 300 K by 1% or less, and the Born charges' forces by up to 3%. Twice the atoms raised silicon's by 11%. VASP's force constants, with our own sum, agreed within about 1% in one cell.", "cautions": ["Some of these results are doubtful; see the notes after them."], "at_300_k_w_per_m_k": 1.28, "its_standard_error_over_the_cells": 0.02, "by_cell_at_300_k_w_per_m_k": {"1": 1.35, "2": 1.3, "3": 1.26, "4": 1.28, "5": 1.24, "6": 1.24}, "thermal_diffusivity_at_300_k_mm2_per_s": 0.53, "by_temperature_w_per_m_k": {"100 K": 0.439, "150 K": 0.724, "200 K": 0.956, "250 K": 1.14, "300 K": 1.28, "400 K": 1.47, "500 K": 1.59, "600 K": 1.67}, "notes_on_the_results": {"cautions": ["In cell 4, halving or doubling the Gaussian changes the value at 300 K by 11%.", "In every cell, halving or doubling the Gaussian changes the value at 100 K by 19 to 28%.", "Cell 2: Its response to a field was very uneven, or off by over 10% by the program's estimate, so it was run again without the field."]}}, "minimum_thermal_conductivity": {"method": "Cahill and Pohl's formula, for comparison, with the speeds of sound from Voigt's averages of VASP's r²SCAN+rVV10 elastic constants. For those a learned potential proposed how the ions follow a strain.", "known_error": "For 17 films, the value at 300 K was a median 0.75 of the measured one, and 0.55 to 1.5 for eight in ten. It told them apart no better than one constant does.", "longitudinal_and_transverse_speeds_km_per_s": [11.4, 6.54], "at_300_k_w_per_m_k": 1.9, "at_high_temperature_w_per_m_k": 3.6}, "thermodynamics": {"method": "Our harmonic sums over the same r²SCAN+rVV10 modes of our DFT code, at constant volume.", "known_error": "They weren't checked against measurements. They leave out anharmonicity, expansion, the glass transition and the configurational entropy.", "heat_capacity_j_per_g_k": {"100 K": 0.161, "150 K": 0.337, "200 K": 0.523, "250 K": 0.703, "300 K": 0.866, "400 K": 1.13, "500 K": 1.32, "600 K": 1.46}, "vibrational_entropy_at_300_k_j_per_k_and_mole_of_atoms": 7.01, "zero_point_energy_mev_per_atom": 157.0}, "vibrations": {"method": "Our sums over the same harmonic r²SCAN+rVV10 modes and Allen–Feldman diffusivities of our DFT code, with the cells pooled. A participation ratio is 1 where all atoms share a mode's energy equally.", "known_error": "They weren't checked against measurements. In four cells of various glasses, VASP's wavenumbers agreed within about 5 cm⁻¹ (root mean square). So small a cell describes the lowest band poorly, and overstates a localised mode's participation ratio.", "columns": ["per cent of the modes", "their mean diffusivity in mm²/s", "per cent of the conductivity at 300 K", "their mean participation ratio at Γ", "per cent of the infrared intensity at Γ, by the Born charges of cells 1, 3, 4, 5 and 6"], "by_wavenumber_per_cm": {"0 to 200": [4.2, 1.436, 25.4, 0.22, 0.8], "200 to 400": [16.1, 0.671, 40.0, 0.35, 3.7], "400 to 600": [17.7, 0.434, 21.6, 0.39, 9.4], "600 to 800": [17.3, 0.263, 8.7, 0.33, 14.5], "800 to 1000": [17.2, 0.167, 3.3, 0.26, 22.2], "1000 to 1200": [12.9, 0.104, 0.9, 0.16, 19.1], "1200 to 1400": [5.6, 0.051, 0.1, 0.07, 12.3], "1400 to 1600": [1.7, 0.016, 0.0, 0.03, 2.9], "1600 to 1800": [0.2, 0.004, 0.0, 0.01, 0.4], "1800 to 2000": [0.5, 0.003, 0.0, 0.01, 1.1], "2000 to 2200": [0.7, 0.002, 0.0, 0.01, 1.7], "2200 to 2400": [1.5, 0.003, 0.0, 0.01, 3.5], "2400 to 2600": [1.1, 0.002, 0.0, 0.01, 2.6], "2600 to 2800": [1.9, 0.001, 0.0, 0.01, 2.2], "2800 to 3000": [0.3, 0.001, 0.0, 0.01, 0.6], "3000 to 3200": [0.1, 0.001, 0.0, 0.01, 0.6], "3200 to 3400": [0.8, 0.001, 0.0, 0.01, 1.9], "3400 to 3600": [0.3, 0.0, 0.0, 0.01, 0.4]}}, "dielectric_response": {"method": "Perturbation theory in r²SCAN+rVV10 by our DFT code, on a shifted 2×2×2 mesh, with the ions' part from the harmonic modes at Γ. One soft mode can dominate that part in a cell, so these are medians over cells 1, 3, 4, 5 and 6.", "known_error": "These weren't checked against measurements, and defect levels in a quenched cell's gap can inflate them. In 16 cells the electronic constant was a median 7% above that of a method in VASP, and the static one 11%.", "electronic_dielectric_constant": 7.75, "static_dielectric_constant": 13.2, "mean_born_charges_e": {"B": 0.84, "H": -0.21, "N": -2.6, "Si": 2.83}}, "run_times": ["r²SCAN+rVV10 relaxation, perturbation theory with a field and Allen–Feldman sums in our DFT code, 6 runs (114 to 119 atoms): 445 to 656 s each on 16 vCPUs (AMD EPYC).", "r²SCAN+rVV10 relaxation, perturbation theory and Allen–Feldman sums in our DFT code (119 atoms): 404 s on 16 vCPUs (AMD EPYC)."]}